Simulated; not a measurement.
{"formula": "RbBe2(BO3)F2", "space_group": "R-3c", "property": "Seebeck coefficient against doping and temperature", "of": {"carriers": "holes"}, "method": {"name": "Boltzmann equation at a constant relaxation time, on HSE06's bands with spin–orbit coupling, as our own script fitted them to its levels and r²SCAN's", "program": "The DFT code and BoltzTraP2 26.3.1", "known_error": "In our only tests with gaps over 1 eV in r²SCAN, on three oxides and TiCoSb, whose gaps reach 2.2 eV, it fell short of all 14 measured coefficients, typically by a third. Our checks add no k-points between the lines that a note describes, so a value can occasionally be off by several times what they show, above all where many bands cross near an edge, as in a supercell."}, "notes": ["Each mass is that of one parabolic band with as many holes and the same conductivity or Seebeck coefficient.", "While one sign of carrier conducts, the coefficient depends on how the relaxation time changes with energy, and not on its length. The second set of values has scattering in proportion to the density of states, which in doped crystals missed measurements by more, nearly always falling short, and sometimes had the wrong sign.", "Doping only moves the Fermi level in the static crystal's bands, which is crude at 10²¹ per cm³. Phonon drag and polarons are left out, and whether the crystal can be so doped or so heated isn't calculated.", "The remaining notes are on the crystal's structure and ground state.", "The gap in r²SCAN is typically 20 to 30% too narrow, by our tests."], "caution": "Some of these results are doubtful; see the notes after them.", "values": {"net_doping_per_cm3": [1e+18, 1e+19, 1e+20, 1e+21], "seebeck_coefficient_microvolt_per_K": {"300 K": [712, 514, 317, 127], "600 K": [778, 580, 381, 186], "900 K": [819, 621, 422, 226]}, "seebeck_coefficient_with_scattering_by_density_of_states_microvolt_per_K": {"300 K": [667, 469, 277, 106], "600 K": [744, 545, 348, 153], "900 K": [783, 585, 387, 190]}, "seebeck_coefficient_by_axis_microvolt_per_K": {"a": {"300 K": [713, 515, 318, 128], "600 K": [778, 580, 382, 186], "900 K": [819, 621, 422, 226]}, "c": {"300 K": [null, null, null, null], "600 K": [null, null, null, null], "900 K": [null, null, null, null]}}, "conductivity_over_relaxation_time_1e18_per_ohm_m_s": {"300 K": [0.0091, 0.091, 0.9, 8.3], "600 K": [0.0073, 0.073, 0.72, 6.7], "900 K": [0.0056, 0.056, 0.56, 5.2]}, "conductivity_over_relaxation_time_by_axis_1e18_per_ohm_m_s": {"a": {"300 K": [0.013, 0.13, 1.3, 12], "600 K": [0.011, 0.11, 1.1, 10], "900 K": [0.0084, 0.084, 0.83, 7.8]}, "c": {"300 K": [null, null, null, null], "600 K": [null, null, null, null], "900 K": [null, null, null, null]}}, "fermi_level_below_the_valence_band_top_eV": {"300 K": [-0.15, -0.09, -0.03, 0.05], "600 K": [-0.36, -0.24, -0.12, 0.02], "900 K": [-0.59, -0.41, -0.23, -0.04]}, "conductivity_mass_in_electron_masses": {"300 K": [3.1, 3.1, 3.1, 3.4], "600 K": [3.9, 3.9, 3.9, 4.2], "900 K": [5.0, 5.0, 5.0, 5.4]}, "seebeck_mass_in_electron_masses": {"300 K": [5.4, 5.4, 5.4, 4.9], "600 K": [4.5, 4.5, 4.5, 4.2], "900 K": [4.1, 4.1, 4.1, 4.0]}, "highest_power_factor_over_relaxation_time_1e10_W_per_m_K2_s": {"300 K": 15, "600 K": 23, "900 K": 27}, "doping_at_that_power_factor_per_cm3": {"300 K": 6e+20, "600 K": 1e+21, "900 K": 1e+21}, "seebeck_coefficient_at_that_power_factor_microvolt_per_K": {"300 K": 170, "600 K": 186, "900 K": 226}, "gap_of_these_bands_eV": 7.92}, "structure": {"cell": {"a": 4.442, "c": 39.535}, "sites": [["Rb", "6b", 0, 0, 0], ["Be", "12c", 0, 0, 0.0976], ["B", "6a", 0, 0, 0.25], ["O", "18e", 0.3087, 0, 0.25], ["F", "12c", 0, 0, 0.1362]], "relaxed_in": "r²SCAN", "starting_structure": "a calculated one from the Open Quantum Materials Database"}, "ground_state": {"method": "r²SCAN", "program": "dft", "energy_above_hull_meV_per_atom": 0, "magnetic_order": "none"}, "notes_on_the_results": {"notes": ["The bands are r²SCAN's, corrected by a fit to HSE06's own levels at 47 k-points. Near the edges the fit misses a point that is left out of it by about 1 meV, on average.", "The bands have a gap of 7.92 eV, against a gap of 6.74 eV in r²SCAN with spin–orbit coupling.", "The sums count the calculated bands' states within 1.2 eV of the band edges, with BoltzTraP2's limit on the Fermi function's argument (fd._FD_XMAX) set to 60. For the second set, our script finds the mean squared velocity at each energy in bins of 0.005 meV, on up to eight randomly shifted k-meshes.", "BoltzTraP2 interpolated the bands from 556 k-points that symmetry leaves distinct, and misses further points near the edges by about 1 meV. The crystal's lattice planes lie up to 13.2 Å apart, so each k-point near a band edge was put on a line of 16 across the zone, at right angles to those planes. As a check, the sums were repeated with lines of half as many, and with a Fourier series that is smoother from one line to the next, each time with other random shifts. That changes the given tables of Seebeck coefficients and conductivities by 5% or less, with a coefficient's size taken as at least 86 μV/K and at most 500. Any that it changes by over 5%, or doesn't give, is null, as is an axis's coefficient wherever its conductivity is. So is any mass or power factor that rests on one, or itself changes by over 10%, or whose best doping isn't settled. The values along an axis are null wherever it conducts under 2% as well as the best, since the fit's errors of a few meV can exceed the bands' own dispersion along it.", "The values without an axis are for grains of all orientations side by side. It can conduct under 5% as well along c as it does at best, so the coefficient there is of little use.", "The highest power factor is sought among the dopings of 10¹⁷ to 10²¹ per cm³ that give the coefficient the carriers' own sign, and leave the Fermi level within 0.5 eV of the gap. At 600 and 900 K it is still rising at one of those limits."]}, "run_times": {"this_property": ["r²SCAN+SOC single point with band energies, 4 runs (18 atoms, 49 k-points): from 8 s (bands at 4 k-points) to 22 s (bands at 42 k-points) on 16 vCPUs (Intel Xeon), summing to 63 s.", "Gaussian-process model of a hybrid's correction to the bands, 3 runs: 2 s each on 4 vCPUs (AMD EPYC), summing to 6 s.", "HSE06+SOC single point with band energies, 2 runs (18 atoms, 16 k-points, light settings): 3.6 min (bands at 24 k-points) and 4.1 min (bands at 19 k-points) on 16 vCPUs (Intel Xeon).", "r²SCAN+SOC single point with band energies, 4 runs (18 atoms, 49 k-points): from 22 s (bands at 122 k-points) to 78 s (bands at 123 k-points) on 16 vCPUs, summing to 2.5 min.", "BoltzTraP2, band interpolation and Boltzmann transport, 3 runs (18 atoms, 10 bands): from 22 s (284 irreducible k-points) to 25 s (556 irreducible k-points) on 4 vCPUs (AMD EPYC), summing to 72 s.", "Together these used 3.1 vCPU-hours."]}}